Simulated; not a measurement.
{"formula": "C8H16Cl3N4S2Sb", "space_group": "P-1", "property": "electric field gradients and quadrupole couplings", "method": {"name": "r²SCAN+rVV10", "program": "dft", "known_error": "In our tests on 74 crystals, 83 quadrupole couplings of various elements lay typically 10% from the measured ones, and within 25% four times in five, though small ones can be far off."}, "notes": ["The gradients are for atoms at rest. Vzz is the tensor's principal value of largest size. A coupling is the size of eQVzz/h, for the isotope's tabulated quadrupole moment Q (Stone, IAEA, INDC(NDS)-0833, 2021). A site's number counts its element's sites in the structure's order.", "Spin–orbit coupling is left out, which can move the gradients at and beside Sb. In our tests it moved some heavy elements' by next to nothing, and Bi's in Bi₂Se₃ by over half.", "Our tests had no ²H, and no ¹⁴N in a molecule. Where water or a CH₃, NH₃ or NH₄ group turns, a measured coupling is an average, and can be far smaller.", "The remaining notes are on the crystal's structure and ground state.", "In a crystal of molecules, the gap in r²SCAN+rVV10 was typically 35 to 45% narrower than by G₀W₀ in our tests."], "caution": "Some of these results are doubtful; see the notes after them.", "values": {"sites": {"N1": {"Vzz_1e21_V_per_m2": -7.23, "asymmetry": 0.38, "isotope": "14N", "quadrupole_coupling_size_MHz": 3.57, "highest_NQR_line_MHz": 3.02}, "N2": {"Vzz_1e21_V_per_m2": -7.24, "asymmetry": 0.39, "isotope": "14N", "quadrupole_coupling_size_MHz": 3.58, "highest_NQR_line_MHz": 3.03}, "N3": {"Vzz_1e21_V_per_m2": -7.06, "asymmetry": 0.4, "isotope": "14N", "quadrupole_coupling_size_MHz": 3.49, "highest_NQR_line_MHz": 2.97}, "N4": {"Vzz_1e21_V_per_m2": -7.07, "asymmetry": 0.42, "isotope": "14N", "quadrupole_coupling_size_MHz": 3.5, "highest_NQR_line_MHz": 2.99}, "H1": {"Vzz_1e21_V_per_m2": 2.63, "asymmetry": 0.04, "isotope": "2H", "quadrupole_coupling_size_MHz": 0.182, "highest_NQR_line_MHz": 0.138}, "H2": {"Vzz_1e21_V_per_m2": 3.15, "asymmetry": 0.21, "isotope": "2H", "quadrupole_coupling_size_MHz": 0.218, "highest_NQR_line_MHz": 0.175}, "H3": {"Vzz_1e21_V_per_m2": 2.66, "asymmetry": 0.07, "isotope": "2H", "quadrupole_coupling_size_MHz": 0.184, "highest_NQR_line_MHz": 0.141}, "H4": {"Vzz_1e21_V_per_m2": 2.68, "asymmetry": 0.04, "isotope": "2H", "quadrupole_coupling_size_MHz": 0.186, "highest_NQR_line_MHz": 0.141}, "H5": {"Vzz_1e21_V_per_m2": 3.11, "asymmetry": 0.2, "isotope": "2H", "quadrupole_coupling_size_MHz": 0.215, "highest_NQR_line_MHz": 0.172}, "H6": {"Vzz_1e21_V_per_m2": 2.78, "asymmetry": 0.03, "isotope": "2H", "quadrupole_coupling_size_MHz": 0.192, "highest_NQR_line_MHz": 0.145}, "H7": {"Vzz_1e21_V_per_m2": 2.67, "asymmetry": 0.02, "isotope": "2H", "quadrupole_coupling_size_MHz": 0.185, "highest_NQR_line_MHz": 0.139}, "H8": {"Vzz_1e21_V_per_m2": 2.75, "asymmetry": 0.05, "isotope": "2H", "quadrupole_coupling_size_MHz": 0.19, "highest_NQR_line_MHz": 0.145}, "H9": {"Vzz_1e21_V_per_m2": 2.64, "asymmetry": 0.05, "isotope": "2H", "quadrupole_coupling_size_MHz": 0.183, "highest_NQR_line_MHz": 0.139}, "H10": {"Vzz_1e21_V_per_m2": 2.63, "asymmetry": 0.07, "isotope": "2H", "quadrupole_coupling_size_MHz": 0.182, "highest_NQR_line_MHz": 0.139}, "H11": {"Vzz_1e21_V_per_m2": 2.67, "asymmetry": 0.05, "isotope": "2H", "quadrupole_coupling_size_MHz": 0.184, "highest_NQR_line_MHz": 0.14}, "H12": {"Vzz_1e21_V_per_m2": 2.76, "asymmetry": 0.02, "isotope": "2H", "quadrupole_coupling_size_MHz": 0.191, "highest_NQR_line_MHz": 0.144}, "H13": {"Vzz_1e21_V_per_m2": 3.06, "asymmetry": 0.2, "isotope": "2H", "quadrupole_coupling_size_MHz": 0.211, "highest_NQR_line_MHz": 0.169}, "H14": {"Vzz_1e21_V_per_m2": 2.71, "asymmetry": 0.06, "isotope": "2H", "quadrupole_coupling_size_MHz": 0.187, "highest_NQR_line_MHz": 0.144}, "H15": {"Vzz_1e21_V_per_m2": 2.64, "asymmetry": 0.02, "isotope": "2H", "quadrupole_coupling_size_MHz": 0.182, "highest_NQR_line_MHz": 0.138}, "H16": {"Vzz_1e21_V_per_m2": 3.09, "asymmetry": 0.18, "isotope": "2H", "quadrupole_coupling_size_MHz": 0.214, "highest_NQR_line_MHz": 0.17}, "Sb": {"Vzz_1e21_V_per_m2": -19.8, "asymmetry": 0.58, "isotope": "121Sb", "quadrupole_coupling_size_MHz": 259, "highest_NQR_line_MHz": 73.6}, "C1": {"Vzz_1e21_V_per_m2": 3.26, "asymmetry": 0.27}, "C2": {"Vzz_1e21_V_per_m2": -0.95, "asymmetry": 0.45}, "C3": {"Vzz_1e21_V_per_m2": 2.29, "asymmetry": 0.08}, "C4": {"Vzz_1e21_V_per_m2": 3.07, "asymmetry": 0.15}, "C5": {"Vzz_1e21_V_per_m2": 2.48, "asymmetry": 0.04}, "C6": {"Vzz_1e21_V_per_m2": 3.2, "asymmetry": 0.18}, "C7": {"Vzz_1e21_V_per_m2": -0.88, "asymmetry": 0.5}, "C8": {"Vzz_1e21_V_per_m2": 3.18, "asymmetry": 0.29}, "S1": {"Vzz_1e21_V_per_m2": -22.8, "asymmetry": 0.78, "isotope": "33S", "quadrupole_coupling_size_MHz": 38.2, "highest_NQR_line_MHz": 20.9}, "S2": {"Vzz_1e21_V_per_m2": -20.6, "asymmetry": 0.96, "isotope": "33S", "quadrupole_coupling_size_MHz": 34.6, "highest_NQR_line_MHz": 19.8}, "Cl1": {"Vzz_1e21_V_per_m2": 13.8, "asymmetry": 0.06, "Vzz_axis": "along its bonds to H and Sb", "isotope": "35Cl", "quadrupole_coupling_size_MHz": 27.2, "highest_NQR_line_MHz": 13.6}, "Cl2": {"Vzz_1e21_V_per_m2": 9.84, "asymmetry": 0.18, "Vzz_axis": "at 83° to the line to its nearest atom, an H", "isotope": "35Cl", "quadrupole_coupling_size_MHz": 19.4, "highest_NQR_line_MHz": 9.78}, "Cl3": {"Vzz_1e21_V_per_m2": 5.93, "asymmetry": 0.57, "Vzz_axis": "towards a neighbouring H", "isotope": "35Cl", "quadrupole_coupling_size_MHz": 11.7, "highest_NQR_line_MHz": 6.17}}}, "structure": {"cell": {"a": 7.4, "b": 10.224, "c": 11.839, "alpha": 72.31, "beta": 84.71, "gamma": 73.73}, "sites": [["N", "2i", 0.04, 0.1881, 0.4709], ["N", "2i", 0.2359, 0.2815, 0.964], ["N", "2i", 0.3457, 0.1915, 0.4885], ["N", "2i", 0.4435, 0.2325, 0.8159], ["H", "2i", 0.0569, 0.5919, 0.6077], ["H", "2i", 0.0665, 0.8571, 0.4929], ["H", "2i", 0.0952, 0.703, 0.6886], ["H", "2i", 0.1411, 0.5001, 0.8786], ["H", "2i", 0.1328, 0.2514, 0.0209], ["H", "2i", 0.1667, 0.4187, 0.2277], ["H", "2i", 0.2375, 0.2294, 0.2613], ["H", "2i", 0.234, 0.4545, 0.0214], ["H", "2i", 0.3015, 0.411, 0.4092], ["H", "2i", 0.3783, 0.6385, 0.2546], ["H", "2i", 0.3822, 0.4422, 0.7058], ["H", "2i", 0.451, 0.5446, 0.8553], ["H", "2i", 0.4657, 0.1491, 0.5379], ["H", "2i", 0.4764, 0.2987, 0.3421], ["H", "2i", 0.4446, 0.6278, 0.0507], ["H", "2i", 0.4872, 0.8387, 0.2285], ["Sb", "2i", 0.0149, 0.0602, 0.8029], ["C", "2i", 0.0051, 0.3111, 0.3659], ["C", "2i", 0.1892, 0.3187, 0.2989], ["C", "2i", 0.2024, 0.1359, 0.526], ["C", "2i", 0.2534, 0.426, 0.9386], ["C", "2i", 0.3249, 0.1947, 0.9017], ["C", "2i", 0.3366, 0.3127, 0.383], ["C", "2i", 0.4453, 0.4338, 0.8836], ["C", "2i", 0.4773, 0.3733, 0.7788], ["S", "2i", 0.2386, 0.9829, 0.6482], ["S", "2i", 0.2922, 0.0241, 0.9373], ["Cl", "2i", 0.0075, 0.3208, 0.7041], ["Cl", "2i", 0.135, 0.778, 0.8939], ["Cl", "2i", 0.2814, 0.9181, 0.3543]], "relaxed_in": "r²SCAN+rVV10", "starting_structure": "a measured one from the Crystallography Open Database"}, "ground_state": {"method": "r²SCAN+rVV10", "program": "dft", "energy_above_hull_meV_per_atom": 176, "magnetic_order": "none"}, "notes_on_the_results": {"notes": ["By Löwdin's projections, Cl1's p orbital along the axis of Vzz holds 1.66 electrons, and the two across it 1.94 each on average; Cl2's p orbital along the axis of Vzz holds 1.72 electrons, and the two across it 1.92 each on average; Cl3's p orbital along the axis of Vzz holds 1.79 electrons, and the two across it 1.92 each on average. These counts move charge from anions to cations, so they compare only between sites with like neighbours, and to about 0.03 electron. In our tests such counts followed large changes of a gradient, but not always those of about 10%.", "Where the asymmetry is near 1, Vzz's sign and axis say little."]}, "run_times": {"this_property": ["r²SCAN+rVV10 single point with electric field gradients (68 atoms, 60 k-points): 25 s on 16 vCPUs (AMD EPYC).", "r²SCAN+rVV10 single point (68 atoms, 60 k-points): 69 s on 16 vCPUs (Intel Xeon).", "Together these used 25 vCPU-minutes."]}}